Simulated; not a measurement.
{"formula": "Mn3Cr3W2O16", "space_group": "P1", "property": "effective masses", "method": {"name": "r²SCAN+U without spin–orbit coupling or phonons, as the bare bands' conductivity masses, averaged over each edge's carriers at 300 K", "program": "The DFT code and BoltzTraP2 26.3.1"}, "notes": ["A carrier's mass is the harmonic mean over directions.", "The distance to the next band is the least at one k-point, among the states within 0.1 eV of the edge.", "A density-of-states mass is that of one band with both spins which would hold as many carriers.", "The moments are held in their order, which a real crystal may have lost at 300 K. Another order, even of nearly the same energy, can halve or double a heavy mass.", "Values are capped at 50 mₑ. A heavier mass is only rough, and the interpolation's noise can make it far too light.", "These masses can depend strongly on the U, and with the same U two codes differed by a quarter in one of our tests. Real carriers in such a crystal may hop as small polarons, which are left out.", "Coordinates of k are in the reciprocal axes of the conventional cell.", "The remaining notes are on the crystal's structure and ground state.", "In our tests on oxides, the gap in r²SCAN with a U missed measured ones by 0.5 eV on average, and was about as often too wide as too narrow.", "r²SCAN+U can choose the wrong magnetic order, or give one to a crystal that really has none."], "caution": "Some of these results are doubtful; see the notes after them.", "values": {"electron_mass_mₑ": 7.7, "electron_masses_by_direction_mₑ": {"at 16° from [101]": 4.0, "at 13° from the normal to the ac plane": 11, "at 21° from a": 20}, "electron_density_of_states_mass_mₑ": 7.4, "effective_density_of_conduction_states_at_300_K_per_cm3": 5e+20, "conduction_bottom_at": "zone-boundary point k = (0, 0.5, 0)", "distance_to_the_next_conduction_band_of_its_spin_eV": 0.0, "distance_to_the_conduction_bottom_of_the_other_spin_eV": 0.77, "hole_mass_mₑ": 2.1, "hole_masses_by_direction_mₑ": {"at 3° from [1−10]": 1.1, "at 3° from [110]": 1.8, "along c": "over 50"}, "hole_density_of_states_mass_mₑ": 2.2, "effective_density_of_valence_states_at_300_K_per_cm3": 8e+19, "valence_top_at": "zone-boundary point k = (0.5, −0.5, 0)", "distance_to_the_next_valence_band_of_its_spin_eV": 0.36, "distance_to_the_valence_top_of_the_other_spin_eV": 1.64}, "structure": {"cell": {"a": 5.834, "b": 5.835, "c": 9.056, "alpha": 89.97, "beta": 91.02, "gamma": 119.3}, "sites": [["Mn", "1a", 0, 0, 0], ["Mn", "1a", 0.1641, 0.328, 0.5003], ["Mn", "1a", 0.6606, 0.8308, 0.4928], ["Cr", "1a", 0.4874, 0.9975, -0.0012], ["Cr", "1a", 0.6552, 0.3315, 0.4991], ["Cr", "1a", 0.9924, 0.5002, 0.9955], ["W", "1a", 0.1593, 0.821, 0.2776], ["W", "1a", 0.4894, 0.5019, 0.78], ["O", "1a", -0.0034, 0.51, 0.383], ["O", "1a", 0.0236, 1.0067, 0.3755], ["O", "1a", 0.15, 0.835, 0.8929], ["O", "1a", 0.1718, 0.3289, 0.885], ["O", "1a", 0.2983, 0.1203, 0.1232], ["O", "1a", 0.3028, 0.69, 0.1281], ["O", "1a", 0.308, 0.6072, 0.6344], ["O", "1a", 0.3414, 0.2031, 0.6205], ["O", "1a", 0.4814, -0.0065, 0.3777], ["O", "1a", 0.4793, 0.4995, 0.3961], ["O", "1a", 0.6428, 0.3299, 0.8785], ["O", "1a", 0.6497, 0.8168, 0.8812], ["O", "1a", 0.7666, 0.6348, 0.6318], ["O", "1a", 0.8337, 0.1575, 0.5906], ["O", "1a", 0.833, 0.1636, 0.0936], ["O", "1a", 0.8727, 0.6979, 0.1235]], "relaxed_in": "r²SCAN+U (U = 1.7 eV on Mn, 1 eV on Cr and 3 eV on W)", "starting_structure": "a calculated one from the Materials Project"}, "ground_state": {"method": "r²SCAN+U", "program": "dft", "energy_above_hull_meV_per_atom": 100, "magnetic_order": "ferromagnetic", "kind_of_order_is_decided_in_this_method": false}, "notes_on_the_results": {"notes": ["Holes, whose edge lies at the zone-boundary point k = (0.5, −0.5, 0): 1.15 mₑ at 3° from [1−10], 1.82 at 3° from [110] and 580 along c, with a harmonic mean of 2.11. Their density-of-states mass, that of one band with both spins which would hold as many carriers as all their valleys do, is 2.17 mₑ. At the edge's own wavevector, the next band of its spin lies 0.53 eV lower. Among the states within 0.1 eV of the edge, that vertical distance falls to about 0.36 eV. The other spin's edge lies about 1.64 eV lower.", "HSE06 puts the valence top at zone-boundary point k = (−0.5, 0.5, 0.5), so the holes' masses may differ from these.", "The gap of these bands, 0.77 eV, is well under HSE06's, 1.92, but HSE06 can overstate the gaps of such compounds, so either may be the nearer.", "The remaining notes are on the crystal's structure and ground state.", "The magnetic order is undecided, since the lowest states are too close to rank with confidence.", "The gap depends on the order: in r²SCAN+U and on the same k-points, another state, with opposed spins and no net moment, has a gap that is 0.37 eV wider."], "on_the_method": {"known_error": "We have no test on magnets or on bands as narrow as its electrons', whose masses depend strongly on the functional and the U, and whose real carriers often hop as small polarons."}}, "run_times": {"this_property": ["r²SCAN+U single point with band energies, 6 runs (24 atoms, 192 k-points, spin-polarised): from 74 s (bands at 1 k-point) to 3.5 min (bands at 320 k-points) on 16 vCPUs, summing to 16 min.", "BoltzTraP2, band interpolation and Boltzmann transport (24 atoms, 7 bands, 614 irreducible k-points): 9 s on 4 vCPUs (AMD EPYC).", "Together these used 4.3 vCPU-hours."]}}